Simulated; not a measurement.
{"formula": "KAl(CO3)(OH)2", "space_group": "Cmcm", "property": "infrared spectrum", "method": {"name": "r²SCAN, from the harmonic vibrations at Γ and the Born charges", "program": "dft", "known_error": "In our tests of r²SCAN on 200 measured infrared and Raman lines of 41 crystals, half of the frequencies were within 1.6% and nine in ten within 7%, soft ones worst, but no intensity was compared with a measurement."}, "notes": ["By symmetry, the optical modes are 9Ag + 8B1g + 3B2g + 7B3g, seen in Raman spectra alone; 8B1u + 10B2u + 8B3u, seen in infrared spectra alone; and 4Au, seen in neither.", "Only a few kinds of bond are examined in naming a mode's motion, so it may also stretch others.", "The lines are at their harmonic, transverse frequencies. Stability away from Γ wasn't calculated. Intensities are areas, averaged over directions and for a mole of the formula as it's written. A relative one has the largest as 100, and is null where symmetry forbids the line. Brackets give the direction of the field that is absorbed. Only the main shares of the kinetic energy are given.", "Harmonic stretches of bonds to H lie several per cent above the real ones.", "The remaining notes are on the crystal's structure and ground state.", "The gap in r²SCAN is typically 20 to 30% too narrow, by our tests."], "caution": "Some of these results are doubtful; see the notes after them.", "structure": {"cell": {"a": 6.272, "b": 11.956, "c": 5.641}, "sites": [["K", "4c", 0, 0.3419, 0.25], ["Al", "4a", 0, 0, 0], ["H", "8g", 0.2127, 0.5803, 0.25], ["C", "4c", 0, 0.788, 0.25], ["O", "4c", 0, 0.6819, 0.25], ["O", "8f", 0, 0.1584, 0.5505], ["O", "8g", 0.1998, 0.0131, 0.25]], "relaxed_in": "r²SCAN", "starting_structure": "a calculated one from the Materials Project"}, "values": {"infrared_active_lines": 26, "strongest_line_cm-1": 1521, "its_intensity_km_per_mol": 1545, "total_intensity_km_per_mol": 7641, "highest_polar_longitudinal_frequency_cm-1": 3606, "lines": [{"frequency_cm-1": 86, "symmetry": "B1g", "relative_intensity": null, "raman_active": true, "kinetic_energy": "K 62%, O 34%"}, {"frequency_cm-1": 102, "symmetry": "B3g", "relative_intensity": null, "raman_active": true, "kinetic_energy": "K 76%, O 19%"}, {"frequency_cm-1": 109, "symmetry": "B3u (∥ a)", "relative_intensity": 4, "raman_active": false, "kinetic_energy": "K 72%, O 21%"}, {"frequency_cm-1": 124, "symmetry": "B1g", "relative_intensity": null, "raman_active": true, "kinetic_energy": "O 53%, K 36%"}, {"frequency_cm-1": 131, "symmetry": "Ag", "relative_intensity": null, "raman_active": true, "kinetic_energy": "K 98%"}, {"frequency_cm-1": 139, "symmetry": "B1u (∥ c)", "relative_intensity": 2, "raman_active": false, "kinetic_energy": "K 70%, O 17%"}, {"frequency_cm-1": 140, "symmetry": "Au", "relative_intensity": null, "raman_active": false, "kinetic_energy": "O 88%", "motion": "turns CO₃ groups"}, {"frequency_cm-1": 147, "symmetry": "B2u (∥ b)", "relative_intensity": 3, "raman_active": false, "kinetic_energy": "K 75%, O 16%"}, {"frequency_cm-1": 179, "symmetry": "B1g", "relative_intensity": null, "raman_active": true, "kinetic_energy": "O 94%", "motion": "turns CO₃ groups"}, {"frequency_cm-1": 191, "symmetry": "B3u (∥ a)", "relative_intensity": 3, "raman_active": false, "kinetic_energy": "O 82%", "motion": "turns CO₃ groups"}, {"frequency_cm-1": 199, "symmetry": "B1u (∥ c)", "relative_intensity": 3, "raman_active": false, "kinetic_energy": "O 65%, Al 23%"}, {"frequency_cm-1": 200, "symmetry": "B3g", "relative_intensity": null, "raman_active": true, "kinetic_energy": "O 65%, K 24%", "motion": "shifts CO₃ groups"}, {"frequency_cm-1": 202, "symmetry": "B2g", "relative_intensity": null, "raman_active": true, "kinetic_energy": "O 99%", "motion": "turns CO₃ groups"}, {"frequency_cm-1": 251, "symmetry": "B3u (∥ a)", "relative_intensity": 0, "raman_active": false, "kinetic_energy": "O 86%"}, {"frequency_cm-1": 282, "symmetry": "Ag", "relative_intensity": null, "raman_active": true, "kinetic_energy": "O 80%, C 19%", "motion": "shifts CO₃ groups"}, {"frequency_cm-1": 300, "symmetry": "B1u (∥ c)", "relative_intensity": 4, "raman_active": false, "kinetic_energy": "O 61%, Al 34%"}, {"frequency_cm-1": 309, "symmetry": "B3g", "relative_intensity": null, "raman_active": true, "kinetic_energy": "O 96%", "motion": "turns CO₃ groups"}, {"frequency_cm-1": 323, "symmetry": "Au", "relative_intensity": null, "raman_active": false, "kinetic_energy": "Al 69%, O 29%"}, {"frequency_cm-1": 331, "symmetry": "B1g", "relative_intensity": null, "raman_active": true, "kinetic_energy": "O 96%", "motion": "shifts OH groups"}, {"frequency_cm-1": 331, "symmetry": "B3u (∥ a)", "relative_intensity": 4, "raman_active": false, "kinetic_energy": "O 86%", "motion": "shifts OH groups"}, {"frequency_cm-1": 356, "symmetry": "B2g", "relative_intensity": null, "raman_active": true, "kinetic_energy": "O 95%", "motion": "shifts OH groups"}, {"frequency_cm-1": 362, "symmetry": "Ag", "relative_intensity": null, "raman_active": true, "kinetic_energy": "O 93%", "motion": "shifts OH groups"}, {"frequency_cm-1": 381, "symmetry": "B1u (∥ c)", "relative_intensity": 0, "raman_active": false, "kinetic_energy": "Al 56%, O 42%", "motion": "stretches Al–O"}, {"frequency_cm-1": 406, "symmetry": "B2u (∥ b)", "relative_intensity": 6, "raman_active": false, "kinetic_energy": "O 74%"}, {"frequency_cm-1": 447, "symmetry": "B1g", "relative_intensity": null, "raman_active": true, "kinetic_energy": "O 93%", "motion": "shifts OH groups"}, {"frequency_cm-1": 465, "symmetry": "B2u (∥ b)", "relative_intensity": 18, "raman_active": false, "kinetic_energy": "O 54%, Al 41%", "motion": "shifts OH groups"}, {"frequency_cm-1": 507, "symmetry": "B2u (∥ b)", "relative_intensity": 11, "raman_active": false, "kinetic_energy": "Al 53%, O 41%"}, {"frequency_cm-1": 515, "symmetry": "B3g", "relative_intensity": null, "raman_active": true, "kinetic_energy": "O 93%", "motion": "shifts OH groups"}, {"frequency_cm-1": 517, "symmetry": "B1u (∥ c)", "relative_intensity": 33, "raman_active": false, "kinetic_energy": "Al 52%, O 45%", "motion": "stretches Al–O"}, {"frequency_cm-1": 531, "symmetry": "Au", "relative_intensity": null, "raman_active": false, "kinetic_energy": "O 76%, Al 19%", "motion": "shifts OH groups"}, {"frequency_cm-1": 583, "symmetry": "Ag", "relative_intensity": null, "raman_active": true, "kinetic_energy": "O 95%", "motion": "shifts OH groups"}, {"frequency_cm-1": 638, "symmetry": "B3u (∥ a)", "relative_intensity": 31, "raman_active": false, "kinetic_energy": "Al 47%, O 44%", "motion": "stretches Al–O"}, {"frequency_cm-1": 655, "symmetry": "B2u (∥ b)", "relative_intensity": 0, "raman_active": false, "kinetic_energy": "Al 56%, O 42%", "motion": "stretches Al–O"}, {"frequency_cm-1": 728, "symmetry": "Ag", "relative_intensity": null, "raman_active": true, "kinetic_energy": "O 95%", "motion": "bends CO₃ groups"}, {"frequency_cm-1": 739, "symmetry": "B2u (∥ b)", "relative_intensity": 2, "raman_active": false, "kinetic_energy": "O 86%", "motion": "bends CO₃ groups"}, {"frequency_cm-1": 755, "symmetry": "B3g", "relative_intensity": null, "raman_active": true, "kinetic_energy": "O 92%", "motion": "bends CO₃ groups"}, {"frequency_cm-1": 757, "symmetry": "B1g", "relative_intensity": null, "raman_active": true, "kinetic_energy": "H 94%", "motion": "turns OH groups"}, {"frequency_cm-1": 761, "symmetry": "B1u (∥ c)", "relative_intensity": 0, "raman_active": false, "kinetic_energy": "O 89%", "motion": "bends CO₃ groups"}, {"frequency_cm-1": 778, "symmetry": "B3u (∥ a)", "relative_intensity": 5, "raman_active": false, "kinetic_energy": "H 80%", "motion": "turns OH groups"}, {"frequency_cm-1": 854, "symmetry": "B3u (∥ a)", "relative_intensity": 6, "raman_active": false, "kinetic_energy": "C 75%, O 18%", "motion": "bends CO₃ groups"}, {"frequency_cm-1": 856, "symmetry": "B1g", "relative_intensity": null, "raman_active": true, "kinetic_energy": "C 78%, O 20%", "motion": "bends CO₃ groups"}, {"frequency_cm-1": 883, "symmetry": "Ag", "relative_intensity": null, "raman_active": true, "kinetic_energy": "H 95%", "motion": "turns OH groups"}, {"frequency_cm-1": 886, "symmetry": "B2u (∥ b)", "relative_intensity": 9, "raman_active": false, "kinetic_energy": "H 90%", "motion": "turns OH groups"}, {"frequency_cm-1": 993, "symmetry": "B2g", "relative_intensity": null, "raman_active": true, "kinetic_energy": "H 95%", "motion": "turns OH groups"}, {"frequency_cm-1": 1006, "symmetry": "Au", "relative_intensity": null, "raman_active": false, "kinetic_energy": "H 91%", "motion": "turns OH groups"}, {"frequency_cm-1": 1012, "symmetry": "B1u (∥ c)", "relative_intensity": 45, "raman_active": false, "kinetic_energy": "H 92%", "motion": "turns OH groups"}, {"frequency_cm-1": 1030, "symmetry": "B3g", "relative_intensity": null, "raman_active": true, "kinetic_energy": "H 92%", "motion": "turns OH groups"}, {"frequency_cm-1": 1106, "symmetry": "Ag", "relative_intensity": null, "raman_active": true, "kinetic_energy": "O 99%", "motion": "stretches C–O symmetrically"}, {"frequency_cm-1": 1107, "symmetry": "B2u (∥ b)", "relative_intensity": 3, "raman_active": false, "kinetic_energy": "O 99%", "motion": "stretches C–O symmetrically"}, {"frequency_cm-1": 1420, "symmetry": "B1u (∥ c)", "relative_intensity": 56, "raman_active": false, "kinetic_energy": "C 70%, O 27%", "motion": "stretches C–O antisymmetrically"}, {"frequency_cm-1": 1431, "symmetry": "B3g", "relative_intensity": null, "raman_active": true, "kinetic_energy": "C 72%, O 28%", "motion": "stretches C–O antisymmetrically"}, {"frequency_cm-1": 1488, "symmetry": "Ag", "relative_intensity": null, "raman_active": true, "kinetic_energy": "C 72%, O 27%", "motion": "stretches C–O antisymmetrically"}, {"frequency_cm-1": 1521, "symmetry": "B2u (∥ b)", "relative_intensity": 100, "raman_active": false, "kinetic_energy": "C 73%, O 27%", "motion": "stretches C–O antisymmetrically"}, {"frequency_cm-1": 3532, "symmetry": "B1g", "relative_intensity": null, "raman_active": true, "kinetic_energy": "H 94%", "motion": "stretches O–H"}, {"frequency_cm-1": 3540, "symmetry": "B3u (∥ a)", "relative_intensity": 58, "raman_active": false, "kinetic_energy": "H 94%", "motion": "stretches O–H"}, {"frequency_cm-1": 3569, "symmetry": "B2u (∥ b)", "relative_intensity": 90, "raman_active": false, "kinetic_energy": "H 94%", "motion": "stretches O–H"}, {"frequency_cm-1": 3573, "symmetry": "Ag", "relative_intensity": null, "raman_active": true, "kinetic_energy": "H 94%", "motion": "stretches O–H"}]}, "ground_state": {"method": "r²SCAN", "program": "dft", "energy_above_hull_meV_per_atom": 0, "magnetic_order": "none"}, "notes_on_the_results": {"notes": ["The second strongest line, at 3569 cm⁻¹, is 90% as strong as the strongest, so a small error could make them change places.", "The Born charges, as means over directions and each element's atoms, are 1.17 for K, 2.90 for Al, 0.60 for H, 2.11 for C and −1.48 for O. A line's dipole needn't follow from the mean Born charges, since their principal values run from 0.36 to 1.06 for H, from 0.21 to 3.28 for C and from −2.62 to −0.65 for O."]}, "run_times": {"this_property": ["r²SCAN DFPT Γ-point phonons, permittivity and Born charges with their ground state (20 atoms, 48 k-points, further k-points of its own for the field's response): 13 s on 16 vCPUs (AMD EPYC)."]}}